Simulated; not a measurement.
{"material": "amorphous Al₀.₅Sm₀.₅O₁.₀₉N₀.₂₇ on Si", "family": "amorphous insulators on silicon, germanium and other cubic channels", "design": {"channel": "Si", "host": "Sm", "guest": "Al", "share": 0.5, "nitrogen": 0.2}, "what": "one periodic stack of amorphous Al₀.₅Sm₀.₅O₁.₀₉N₀.₂₇ and Si(001), with two interfaces", "formula": "Al26Sm26N18O67Si88", "method": "A stack is periodic, with two abrupt interfaces on Si(001), and has no native oxide, interlayer, hydrogen or fixed charge. The insulator has just enough extra anions to take the electrons of the faces' cut bonds. The insulator was melted and quenched between the faces by the learned potential PET-MAD, with every mass set to 25 u, under restraints that keep the channel whole, its back bonds free of anions, the anions apart and the film unpolarised. Then r²SCAN relaxed it for up to about eight steps at one k-point, with the channel's inner planes held, and lined up the two sides by the potentials at their atoms. The insulator's edges are medians over 6 cells of the glass alone, which PET-MAD quenched and r²SCAN relaxed. They are from PBE0 with 1/ε∞ of exact exchange, in one snapshot of PET-MAD's zero-point and 300 K vibrations. The channel's edges are HSE06's at r²SCAN's lattice, with the valence edge raised as spin–orbit coupling raises r²SCAN's. The code is our DFT code, but for the channel's lattice and spin–orbit shift and the glass's ε∞, which are VASP's.", "check_against_measurements": {"summary": "This method failed its check, against internal photoemission from one group on 12 channels and photoemission from seven groups on silicon. Between channels, a change in the insulator's conduction edge over the channel's valence edge was 0.68 eV off (root mean square), where 0.5 was allowed and predicting no change gives 0.70. A change of insulator was 0.69 eV off for electrons, against 0.64, and 0.87 for holes, against 0.92. Without silica, both were about twice as far off as predicting no change. Against internal photoemission, the conduction edges of insulators other than silica lay 0.5 eV too low on silicon, on average, and 0.5 eV too high on germanium. Barriers for holes were 0.7 eV too high on average, and Al₂O₃'s and HfO₂'s on silicon 0.9 to 2.3 eV too high. Nine of the alloy channels weren't compared, SiGe among them. The channel's gap, which the barrier for electrons subtracts, is unchecked, as are the density, the permittivity and the bonds.", "properties": {}}, "known_limit": "Where our DFT code holds a lanthanide's 4f shell in the core, it uses pslibrary's PAW files with an added f projector. That projector was set by agreement with VASP, so a repeat in VASP isn't wholly independent.", "caveats": ["The potential feels no long-range field, and it sets where the ions near the interface end up, and so the interface's dipole. Melting eight pairs again in r²SCAN moved their mean barriers by up to 0.7 eV, and the standard errors leave that out.", "A stack has a gap if r²SCAN gives it over 0.3 eV at its one k-point. The others are averaged in, and the mean is unsound if they are the majority.", "The learned potential treated Sm as Y. DFT has Sm with its 4f shell in the core, so the edges leave out any 4f levels.", "By our own rule, a cell is partly crystallised if its cations' strongest Bragg peak is over half a perfect crystal's. Glassy ones have 0.15 to 0.4 of it, and some lie between.", "The hybrid's gaps of these glasses can miss those of real films by about 2 eV either way. Silica's is 9.9 eV against a measured 8.9 (Afanas'ev and Stesmans, 2000)."], "against_photoemission": "This very pair wasn't compared. In the check's Al₂O₃ on Si, the insulator's conduction edge over the channel's valence edge is 1.37 eV below the median of 4 series of measurements (whose values span 0.6 eV), and the barrier for holes is 1.87 eV above the median of 6 series of measurements (whose values span 1.0 eV). In the check's Al₂Hf₂O₇ on Si, the insulator's conduction edge over the channel's valence edge is 0.76 eV below one group's measured value, and the barrier for holes is 1.77 eV above one group's measured value. In the check's AlLaO₃ on Si, the insulator's conduction edge over the channel's valence edge is within 0.1 eV of one group's measured value, and the barrier for holes is 0.36 eV above what follows from that group's gap of the insulator. Nitrogen moves the valence edge, and this design may miss by another amount.", "this_stack": {"electron_barrier_ev": 1.032, "hole_barrier_ev": 2.519, "r2scan_gap_at_one_k_point_ev": 1.132}, "mean_of_all_stacks": {"electron_barrier_ev": 1.303, "hole_barrier_ev": 2.246, "percent_with_a_gap": 70.0}, "partly_crystallised": false, "strongest_bragg_peak_of_the_cations": 0.187, "mean_atom_of_the_channel_faces": {"bonds_to_insulator_anions": 2.0, "bonds_to_insulator_cations": 0.062, "bonds_along_the_face": 0.0, "share_with_under_four_bonds": 0.0}, "largest_force_left_ev_angstrom": 0.108, "quench_ps": 14.4, "structure_from_learned_potential": {"lattice_angstrom": [[10.88, 0.0, 0.0], [0.0, 10.88, 0.0], [0.0, 0.0, 30.679]], "sites_fractional": [["Si", 0.97, 0.9756, 0.4448], ["Si", 0.2746, 0.2602, 0.4425], ["Si", 0.9795, 0.4758, 0.4541], ["Si", 0.2844, 0.7514, 0.4377], ["Si", 0.4777, 0.9717, 0.4471], ["Si", 0.7899, 0.263, 0.4463], ["Si", 0.4906, 0.4713, 0.4428], ["Si", 0.7671, 0.7627, 0.4433], ["Si", 0.1269, 0.3801, 0.4037], ["Si", 0.3836, 0.1202, 0.3992], ["Si", 0.1253, 0.8679, 0.4025], ["Si", 0.3909, 0.6142, 0.3948], ["Si", 0.639, 0.3663, 0.4021], ["Si", 0.8793, 0.1219, 0.3979], ["Si", 0.625, 0.873, 0.4009], ["Si", 0.8759, 0.613, 0.4032], ["Si", 0.0058, 0.2525, 0.3561], ["Si", 0.2479, 0.9986, 0.3563], ["Si", 0.9986, 0.7441, 0.3571], ["Si", 0.248, 0.4984, 0.3548], ["Si", 0.506, 0.2492, 0.3557], ["Si", 0.7472, 0.0006, 0.3552], ["Si", 0.5057, 0.7517, 0.3535], ["Si", 0.7496, 0.4996, 0.3559], ["Si", 0.125, 0.125, 0.3103], ["Si", 0.375, 0.375, 0.3103], ["Si", 0.125, 0.625, 0.3103], ["Si", 0.375, 0.875, 0.3103], ["Si", 0.625, 0.125, 0.3103], ["Si", 0.875, 0.375, 0.3103], ["Si", 0.625, 0.625, 0.3103], ["Si", 0.875, 0.875, 0.3103], ["Si", 0.0, 0.0, 0.266], ["Si", 0.25, 0.25, 0.266], ["Si", 0.0, 0.5, 0.266], ["Si", 0.25, 0.75, 0.266], ["Si", 0.5, 0.0, 0.266], ["Si", 0.75, 0.25, 0.266], ["Si", 0.5, 0.5, 0.266], ["Si", 0.75, 0.75, 0.266], ["Si", 0.125, 0.375, 0.2216], ["Si", 0.375, 0.125, 0.2216], ["Si", 0.125, 0.875, 0.2216], ["Si", 0.375, 0.625, 0.2216], ["Si", 0.625, 0.375, 0.2216], ["Si", 0.875, 0.125, 0.2216], ["Si", 0.625, 0.875, 0.2216], ["Si", 0.875, 0.625, 0.2216], ["Si", 0.0, 0.25, 0.1773], ["Si", 0.25, 0.0, 0.1773], ["Si", 0.0, 0.75, 0.1773], ["Si", 0.25, 0.5, 0.1773], ["Si", 0.5, 0.25, 0.1773], ["Si", 0.75, 0.0, 0.1773], ["Si", 0.5, 0.75, 0.1773], ["Si", 0.75, 0.5, 0.1773], ["Si", 0.125, 0.125, 0.133], ["Si", 0.375, 0.375, 0.133], ["Si", 0.125, 0.625, 0.133], ["Si", 0.375, 0.875, 0.133], ["Si", 0.625, 0.125, 0.133], ["Si", 0.875, 0.375, 0.133], ["Si", 0.625, 0.625, 0.133], ["Si", 0.875, 0.875, 0.133], ["Si", 0.0007, 0.0022, 0.0869], ["Si", 0.2444, 0.2539, 0.0899], ["Si", 0.9947, 0.5079, 0.0888], ["Si", 0.2514, 0.7457, 0.0878], ["Si", 0.5006, 0.0058, 0.0901], ["Si", 0.7514, 0.2472, 0.0844], ["Si", 0.5063, 0.4948, 0.0858], ["Si", 0.7499, 0.7496, 0.0879], ["Si", 0.1287, 0.3908, 0.047], ["Si", 0.3684, 0.1276, 0.0476], ["Si", 0.1176, 0.8642, 0.0443], ["Si", 0.3867, 0.6296, 0.0424], ["Si", 0.6213, 0.3636, 0.0364], ["Si", 0.8908, 0.1336, 0.0379], ["Si", 0.6395, 0.8949, 0.0469], ["Si", 0.8698, 0.6241, 0.0405], ["Si", 0.0033, 0.2905, 0.9963], ["Si", 0.2667, 0.9739, 0.0077], ["Si", 0.9764, 0.7673, 0.9951], ["Si", 0.2699, 0.492, 0.0006], ["Si", 0.4544, 0.2611, 0.9952], ["Si", 0.7803, 0.9929, 0.9945], ["Si", 0.4962, 0.788, 0.0063], ["Si", 0.7732, 0.4726, 0.9948], ["Al", 0.6615, 0.922, 0.8356], ["Sm", 0.0395, 0.6576, 0.6275], ["O", 0.3784, 0.8774, 0.9953], ["O", 0.1814, 0.6285, 0.5633], ["O", 0.7982, 0.1715, 0.7598], ["Sm", 0.1119, 0.3935, 0.8303], ["Al", 0.1038, 0.9435, 0.7974], ["Al", 0.4924, 0.6468, 0.7251], ["O", 0.1638, 0.8594, 0.6828], ["Al", 0.1635, 0.6563, 0.8081], ["Al", 0.3556, 0.0725, 0.9259], ["N", 0.7065, 0.08, 0.8427], ["Sm", 0.3524, 0.4959, 0.525], ["Al", 0.3105, 0.7173, 0.5876], ["N", 0.0316, 0.5519, 0.5], ["O", 0.9035, 0.2181, 0.5743], ["N", 0.599, 0.6341, 0.676], ["O", 0.1099, 0.8451, 0.5174], ["O", 0.1438, 0.1909, 0.83], ["Sm", 0.6342, 0.6452, 0.9029], ["O", 0.8379, 0.8478, 0.6697], ["O", 0.4443, 0.6432, 0.5711], ["Sm", 0.7612, 0.5126, 0.7045], ["Al", 0.6187, 0.1102, 0.5167], ["Al", 0.6697, 0.7875, 0.6687], ["O", 0.1369, 0.1868, 0.654], ["O", 0.9178, 0.323, 0.8163], ["O", 0.0128, 0.5065, 0.885], ["Al", 0.2326, 0.3534, 0.934], ["N", 0.495, 0.017, 0.4999], ["Sm", 0.0927, 0.0962, 0.9029], ["Sm", 0.6134, 0.2137, 0.7928], ["N", 0.9438, 0.3776, 0.7151], ["Sm", 0.1844, 0.9853, 0.6284], ["Sm", 0.9911, 0.8183, 0.7213], ["O", 0.0272, 0.8531, 0.6028], ["O", 0.7329, 0.5196, 0.9464], ["O", 0.0906, 0.2725, 0.9523], ["O", 0.5187, 0.4052, 0.8212], ["Al", 0.2834, 0.1065, 0.8301], ["O", 0.4523, 0.6501, 0.878], ["Sm", 0.7574, 0.0404, 0.7088], ["N", 0.2886, 0.5491, 0.8021], ["O", 0.8331, 0.6776, 0.7465], ["N", 0.7005, 0.4023, 0.7608], ["O", 0.3746, 0.3721, 0.4617], ["Al", 0.8511, 0.3278, 0.7627], ["Al", 0.7403, 0.137, 0.899], ["O", 0.0343, 0.5543, 0.7913], ["O", 0.8113, 0.1251, 0.6478], ["Sm", 0.2797, 0.0039, 0.5196], ["O", 0.1889, 0.5201, 0.9544], ["Al", 0.323, 0.5713, 0.8597], ["O", 0.5139, 0.8996, 0.8107], ["Sm", 0.3654, 0.3946, 0.7662], ["O", 0.464, 0.9567, 0.912], ["Al", 0.1229, 0.6898, 0.5095], ["O", 0.2903, 0.6618, 0.6412], ["O", 0.4269, 0.3999, 0.5813], ["Sm", 0.4487, 0.526, 0.6432], ["O", 0.3706, 0.7562, 0.725], ["O", 0.2701, 0.0104, 0.8769], ["O", 0.3594, 0.8734, 0.4573], ["O", 0.0288, 0.9718, 0.8481], ["O", 0.7103, 0.7254, 0.4894], ["Sm", 0.2812, 0.269, 0.6036], ["O", 0.421, 0.1876, 0.8254], ["O", 0.1153, 0.0609, 0.5634], ["O", 0.2809, 0.2136, 0.9072], ["O", 0.5743, 0.7731, 0.9604], ["Al", 0.697, 0.7642, 0.7605], ["O", 0.2263, 0.028, 0.96], ["N", 0.6397, 0.1286, 0.5743], ["O", 0.8508, 0.9584, 0.569], ["Al", 0.2382, 0.716, 0.6939], ["O", 0.7164, 0.1862, 0.4837], ["Sm", 0.4972, 0.9871, 0.602], ["O", 0.589, 0.6402, 0.7722], ["Sm", 0.1291, 0.1856, 0.7285], ["O", 0.7011, 0.4683, 0.562], ["Al", 0.1063, 0.6169, 0.914], ["O", 0.8857, 0.3758, 0.9784], ["Al", 0.0618, 0.4906, 0.7352], ["Al", 0.6418, 0.5041, 0.8039], ["Al", 0.0756, 0.4858, 0.5529], ["Al", 0.0092, 0.9404, 0.5486], ["O", 0.7694, 0.8353, 0.8049], ["Al", 0.8009, 0.1023, 0.5901], ["Sm", 0.8376, 0.3994, 0.8909], ["O", 0.2186, 0.1786, 0.4833], ["O", 0.7626, 0.4066, 0.6407], ["Sm", 0.466, 0.3043, 0.8836], ["N", 0.9908, 0.4664, 0.6023], ["O", 0.6657, 0.8347, 0.8845], ["O", 0.6529, 0.8597, 0.6164], ["O", 0.5645, 0.1228, 0.7281], ["N", 0.7137, 0.0347, 0.9472], ["N", 0.0936, 0.6269, 0.7011], ["N", 0.3558, 0.3751, 0.9771], ["Al", 0.6084, 0.9145, 0.9304], ["O", 0.1625, 0.3708, 0.757], ["O", 0.5228, 0.5325, 0.4901], ["Sm", 0.6433, 0.6504, 0.5461], ["O", 0.4727, 0.1763, 0.951], ["Sm", 0.3737, 0.842, 0.8609], ["O", 0.2629, 0.6672, 0.4823], ["O", 0.8803, 0.8798, 0.9843], ["O", 0.2852, 0.4265, 0.883], ["O", 0.0256, 0.7142, 0.9493], ["Sm", 0.8923, 0.6723, 0.8221], ["Sm", 0.9056, 0.1108, 0.819], ["N", 0.0123, 0.0173, 0.7531], ["N", 0.1962, 0.6897, 0.8686], ["Sm", 0.6139, 0.3179, 0.5989], ["O", 0.6665, 0.2855, 0.8957], ["O", 0.3299, 0.1999, 0.7308], ["O", 0.8746, 0.8636, 0.4539], ["O", 0.4068, 0.0303, 0.6651], ["O", 0.9833, 0.0343, 0.4941], ["N", 0.8292, 0.6737, 0.5994], ["O", 0.1822, 0.3644, 0.5477], ["O", 0.351, 0.1128, 0.5773], ["O", 0.9015, 0.181, 0.8932], ["O", 0.4643, 0.2921, 0.6533], ["Sm", 0.9442, 0.2929, 0.6431], ["Al", 0.4446, 0.1725, 0.6917], ["Sm", 0.0281, 0.2192, 0.5183], ["Sm", 0.4412, 0.9425, 0.7442], ["N", 0.6303, 0.8681, 0.7204], ["Al", 0.8372, 0.8379, 0.6095], ["O", 0.3194, 0.8753, 0.5834], ["O", 0.0864, 0.7849, 0.7864], ["N", 0.7447, 0.5554, 0.8484], ["Al", 0.8247, 0.5081, 0.5975], ["N", 0.9072, 0.3429, 0.4703], ["O", 0.4075, 0.5113, 0.7123], ["O", 0.2661, 0.9784, 0.7931]]}, "structure_after_r2scan": {"lattice_angstrom": [[10.88, 0.0, 0.0], [0.0, 10.88, 0.0], [0.0, 0.0, 30.679]], "sites_fractional": [["Si", 0.9699, 0.9771, 0.4422], ["Si", 0.2713, 0.263, 0.4395], ["Si", 0.975, 0.4777, 0.4515], ["Si", 0.2799, 0.7524, 0.4351], ["Si", 0.4737, 0.9735, 0.4444], ["Si", 0.7816, 0.2632, 0.4431], ["Si", 0.4898, 0.4738, 0.4393], ["Si", 0.7648, 0.7672, 0.4404], ["Si", 0.1234, 0.3822, 0.4025], ["Si", 0.3798, 0.1212, 0.3976], ["Si", 0.123, 0.8689, 0.4008], ["Si", 0.3876, 0.6156, 0.3931], ["Si", 0.6358, 0.3674, 0.3995], ["Si", 0.8777, 0.1233, 0.3964], ["Si", 0.6229, 0.8766, 0.3992], ["Si", 0.8734, 0.6157, 0.4021], ["Si", 0.005, 0.253, 0.3551], ["Si", 0.2469, 0.9978, 0.3551], ["Si", 0.9968, 0.7444, 0.3559], ["Si", 0.2467, 0.4976, 0.3538], ["Si", 0.5038, 0.2488, 0.3544], ["Si", 0.7476, 0.0008, 0.354], ["Si", 0.5053, 0.7523, 0.3527], ["Si", 0.7496, 0.5003, 0.3547], ["Si", 0.125, 0.125, 0.3103], ["Si", 0.375, 0.375, 0.3103], ["Si", 0.125, 0.625, 0.3103], ["Si", 0.375, 0.875, 0.3103], ["Si", 0.625, 0.125, 0.3103], ["Si", 0.875, 0.375, 0.3103], ["Si", 0.625, 0.625, 0.3103], ["Si", 0.875, 0.875, 0.3103], ["Si", 0.0, 0.0, 0.266], ["Si", 0.25, 0.25, 0.266], ["Si", 0.0, 0.5, 0.266], ["Si", 0.25, 0.75, 0.266], ["Si", 0.5, 0.0, 0.266], ["Si", 0.75, 0.25, 0.266], ["Si", 0.5, 0.5, 0.266], ["Si", 0.75, 0.75, 0.266], ["Si", 0.125, 0.375, 0.2216], ["Si", 0.375, 0.125, 0.2216], ["Si", 0.125, 0.875, 0.2216], ["Si", 0.375, 0.625, 0.2216], ["Si", 0.625, 0.375, 0.2216], ["Si", 0.875, 0.125, 0.2216], ["Si", 0.625, 0.875, 0.2216], ["Si", 0.875, 0.625, 0.2216], ["Si", 0.0, 0.25, 0.1773], ["Si", 0.25, 0.0, 0.1773], ["Si", 0.0, 0.75, 0.1773], ["Si", 0.25, 0.5, 0.1773], ["Si", 0.5, 0.25, 0.1773], ["Si", 0.75, 0.0, 0.1773], ["Si", 0.5, 0.75, 0.1773], ["Si", 0.75, 0.5, 0.1773], ["Si", 0.125, 0.125, 0.133], ["Si", 0.375, 0.375, 0.133], ["Si", 0.125, 0.625, 0.133], ["Si", 0.375, 0.875, 0.133], ["Si", 0.625, 0.125, 0.133], ["Si", 0.875, 0.375, 0.133], ["Si", 0.625, 0.625, 0.133], ["Si", 0.875, 0.875, 0.133], ["Si", 0.9982, 0.0032, 0.0881], ["Si", 0.2439, 0.254, 0.0908], ["Si", 0.9946, 0.508, 0.0896], ["Si", 0.25, 0.7458, 0.0888], ["Si", 0.4986, 0.0073, 0.0908], ["Si", 0.7491, 0.248, 0.0853], ["Si", 0.5041, 0.4943, 0.0867], ["Si", 0.7493, 0.7501, 0.0893], ["Si", 0.1269, 0.3889, 0.0483], ["Si", 0.3644, 0.1266, 0.0482], ["Si", 0.1133, 0.8637, 0.0466], ["Si", 0.3822, 0.6265, 0.0438], ["Si", 0.615, 0.3617, 0.0377], ["Si", 0.8852, 0.1313, 0.0392], ["Si", 0.6366, 0.8934, 0.0494], ["Si", 0.8681, 0.6247, 0.0424], ["Si", 0.9965, 0.2891, 0.9994], ["Si", 0.2617, 0.9712, 0.0102], ["Si", 0.9721, 0.7699, 0.998], ["Si", 0.2651, 0.491, 0.0017], ["Si", 0.4474, 0.2594, 0.9961], ["Si", 0.7721, 0.9891, 0.9972], ["Si", 0.4913, 0.7864, 0.0105], ["Si", 0.7689, 0.4725, 0.9998], ["Al", 0.6354, 0.9313, 0.8376], ["Sm", 0.0386, 0.6589, 0.6276], ["O", 0.3726, 0.8736, 0.9991], ["O", 0.1758, 0.6291, 0.5615], ["O", 0.7852, 0.1778, 0.764], ["Sm", 0.0977, 0.3939, 0.8341], ["Al", 0.0893, 0.9481, 0.7966], ["Al", 0.4888, 0.6543, 0.7251], ["O", 0.1587, 0.8486, 0.6811], ["Al", 0.1595, 0.66, 0.8097], ["Al", 0.3419, 0.0737, 0.9277], ["N", 0.6777, 0.0887, 0.8486], ["Sm", 0.3472, 0.4961, 0.5215], ["Al", 0.3038, 0.7149, 0.5866], ["N", 0.029, 0.5478, 0.4984], ["O", 0.8824, 0.2217, 0.5731], ["N", 0.5961, 0.6398, 0.6771], ["O", 0.0951, 0.8423, 0.5165], ["O", 0.1134, 0.1846, 0.8369], ["Sm", 0.6227, 0.6392, 0.9072], ["O", 0.832, 0.8396, 0.6683], ["O", 0.4387, 0.6447, 0.5703], ["Sm", 0.7625, 0.5218, 0.7063], ["Al", 0.6138, 0.1064, 0.5134], ["Al", 0.6657, 0.7913, 0.6693], ["O", 0.1285, 0.1849, 0.6561], ["O", 0.8981, 0.3268, 0.8211], ["O", 0.9985, 0.5215, 0.8882], ["Al", 0.2172, 0.3498, 0.9367], ["N", 0.4872, 0.0174, 0.4973], ["Sm", 0.0744, 0.0812, 0.9065], ["Sm", 0.595, 0.2193, 0.7941], ["N", 0.9369, 0.3749, 0.7195], ["Sm", 0.1767, 0.9876, 0.6275], ["Sm", 0.9849, 0.8112, 0.722], ["O", 0.0151, 0.8579, 0.6021], ["O", 0.73, 0.5215, 0.9518], ["O", 0.0753, 0.2729, 0.9533], ["O", 0.5181, 0.4137, 0.8255], ["Al", 0.2622, 0.1165, 0.8318], ["O", 0.4347, 0.6275, 0.887], ["Sm", 0.7602, 0.04, 0.7112], ["N", 0.2834, 0.5532, 0.8053], ["O", 0.8255, 0.6875, 0.7526], ["N", 0.6906, 0.4102, 0.7627], ["O", 0.3748, 0.3724, 0.457], ["Al", 0.8393, 0.3318, 0.7666], ["Al", 0.7207, 0.1394, 0.905], ["O", 0.0273, 0.5633, 0.7929], ["O", 0.7982, 0.1211, 0.6457], ["Sm", 0.2658, 0.0049, 0.5155], ["O", 0.1788, 0.5206, 0.9571], ["Al", 0.3052, 0.5671, 0.8634], ["O", 0.4903, 0.9151, 0.8109], ["Sm", 0.3648, 0.3996, 0.7683], ["O", 0.4445, 0.9542, 0.9188], ["Al", 0.1143, 0.6892, 0.5077], ["O", 0.2834, 0.6591, 0.64], ["O", 0.4292, 0.3965, 0.5773], ["Sm", 0.4525, 0.5252, 0.642], ["O", 0.3649, 0.7597, 0.724], ["O", 0.2625, 0.0086, 0.8748], ["O", 0.358, 0.8728, 0.4532], ["O", 0.0131, 0.9531, 0.848], ["O", 0.7066, 0.7332, 0.4864], ["Sm", 0.2768, 0.2734, 0.6048], ["O", 0.3898, 0.2113, 0.8252], ["O", 0.0997, 0.064, 0.5625], ["O", 0.2658, 0.2102, 0.9097], ["O", 0.5675, 0.7735, 0.9642], ["Al", 0.6879, 0.7728, 0.7636], ["O", 0.2179, 0.0211, 0.9621], ["N", 0.6313, 0.1199, 0.5709], ["O", 0.8409, 0.9555, 0.5661], ["Al", 0.2352, 0.707, 0.6942], ["O", 0.7103, 0.1864, 0.4812], ["Sm", 0.4905, 0.9799, 0.5995], ["O", 0.5791, 0.6484, 0.7743], ["Sm", 0.127, 0.1781, 0.7323], ["O", 0.7044, 0.4704, 0.5592], ["Al", 0.0989, 0.6216, 0.9173], ["O", 0.8798, 0.3757, 0.9827], ["Al", 0.0566, 0.4872, 0.7386], ["Al", 0.6367, 0.5133, 0.8061], ["Al", 0.0736, 0.4873, 0.5521], ["Al", 0.999, 0.9415, 0.5471], ["O", 0.7502, 0.8517, 0.8084], ["Al", 0.7909, 0.0971, 0.5881], ["Sm", 0.8317, 0.3971, 0.8959], ["O", 0.2143, 0.1881, 0.4813], ["O", 0.7593, 0.4151, 0.6404], ["Sm", 0.4546, 0.3138, 0.8883], ["N", 0.989, 0.4621, 0.6012], ["O", 0.6239, 0.8364, 0.8842], ["O", 0.652, 0.8514, 0.6149], ["O", 0.5625, 0.129, 0.7262], ["N", 0.7013, 0.028, 0.9502], ["N", 0.093, 0.6149, 0.7022], ["N", 0.3485, 0.3733, 0.9773], ["Al", 0.591, 0.9138, 0.9339], ["O", 0.1557, 0.3685, 0.7615], ["O", 0.523, 0.5343, 0.4864], ["Sm", 0.6441, 0.6597, 0.546], ["O", 0.4625, 0.1732, 0.9522], ["Sm", 0.3718, 0.8325, 0.866], ["O", 0.2554, 0.6741, 0.4805], ["O", 0.8748, 0.8802, 0.9856], ["O", 0.2608, 0.4243, 0.8858], ["O", 0.0239, 0.7242, 0.9516], ["Sm", 0.8899, 0.6883, 0.8299], ["Sm", 0.885, 0.1052, 0.8233], ["N", 0.9838, 0.0096, 0.7533], ["N", 0.185, 0.6902, 0.8708], ["Sm", 0.6172, 0.3147, 0.5954], ["O", 0.6545, 0.2897, 0.9051], ["O", 0.3308, 0.208, 0.7278], ["O", 0.8736, 0.8665, 0.4514], ["O", 0.4024, 0.0372, 0.6638], ["O", 0.9852, 0.0364, 0.4913], ["N", 0.8306, 0.6722, 0.5965], ["O", 0.1784, 0.3658, 0.5468], ["O", 0.3364, 0.1101, 0.5763], ["O", 0.8827, 0.1743, 0.8981], ["O", 0.4646, 0.2987, 0.6522], ["Sm", 0.938, 0.29, 0.6448], ["Al", 0.4458, 0.1793, 0.6898], ["Sm", 0.0151, 0.2295, 0.5166], ["Sm", 0.423, 0.9534, 0.7414], ["N", 0.6232, 0.8703, 0.721], ["Al", 0.8333, 0.8355, 0.608], ["O", 0.3077, 0.8717, 0.5809], ["O", 0.1101, 0.793, 0.7844], ["N", 0.7392, 0.5638, 0.8505], ["Al", 0.8243, 0.5075, 0.5958], ["N", 0.8952, 0.3487, 0.4659], ["O", 0.3991, 0.5219, 0.7123], ["O", 0.2345, 0.0217, 0.785]]}, "definitions": "The barrier for holes is the channel's valence edge less the insulator's, and that for electrons is the insulator's conduction edge less the channel's. By our own rule, the glass's valence edge passes over one filled level for every 20 anions, which in oxides usually puts it 0.2 to 0.7 eV under the highest, and with nitrogen can put it further. Its conduction edge passes over up to as many empty levels that are spread over fewer than ten atoms.", "run_times": ["r²SCAN and HSE06 on the channel's crystal in our DFT code (8 atoms): 26 s on 16 vCPUs (Intel Xeon).", "melt, quench and vibrations of the glass with PET-MAD, 6 runs (109 atoms): 2,143 to 3,160 s each on 4 vCPUs (AMD EPYC).", "r²SCAN relaxation of the glass in our DFT code, 6 runs (109 atoms): 194 to 460 s each on 16 vCPUs (AMD EPYC, Intel Xeon).", "levels of the glass in our DFT code, once with HSE06 and twice with dielectric-dependent PBE0, 6 runs (109 atoms): 229 to 489 s each on 16 vCPUs (AMD EPYC, Intel Xeon).", "melt and quench of the insulator on the channel with PET-MAD, 10 runs (225 atoms): 534 to 1,779 s each on 16 vCPUs (AMD EPYC, Intel Xeon).", "r²SCAN relaxation of the stack in our DFT code, 10 runs (225 atoms): 132 to 338 s each on 16 vCPUs (AMD EPYC, Intel Xeon)."]}